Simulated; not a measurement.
{"formula": "Ba2SrSi6O12N2", "space_group": "P-3", "property": "relaxed structure and formation energy", "method": {"name": "r²SCAN", "program": "dft", "known_error": "On oxides and halides in our tests, it missed measured formation enthalpies by 0.07 eV per atom and volumes by 1% on average. Its competing phases and elements may have used any of our builds. Put on one zero, their energies agreed within 0.13 meV per atom in nine of ten, but about one magnetic run in fifty ended in another state."}, "notes": ["A learned potential took the relaxation's first steps, and DFT finished it. No distortion of lower symmetry was looked for, except any that an order of spins or orbitals brings, so the crystal may be unstable against one.", "The hull is built from a list of measured and predicted phases of these elements, in the same method. Most of those were relaxed by a learned potential and then loosely by DFT, which in a few left the potential's cell as it was.", "A label such as O1 counts that element's sites, in the structure's order.", "Our list of phases has no other structure of this formula, so none was compared.", "The gap in r²SCAN is typically 20 to 30% too narrow, by our tests."], "structure": {"cell": {"a": 7.452, "c": 6.468}, "sites": [["Ba", "2d", "1/3", "2/3", 0.1065], ["Sr", "1a", 0, 0, 0], ["Si", "6g", 0.172, 0.4029, 0.6171], ["O", "6g", 0.0203, 0.324, 0.412], ["O", "6g", 0.0579, 0.3436, 0.8343], ["N", "2d", "1/3", "2/3", 0.5844]], "relaxed_in": "r²SCAN", "before_relaxation": {"source": "a calculated one from the Open Quantum Materials Database", "space_group": "P-3", "cell": {"a": 7.432, "c": 6.414}, "sites": [["Ba", "2d", "1/3", "2/3", 0.108], ["Sr", "1a", 0, 0, 0], ["Si", "6g", 0.1702, 0.4021, 0.6186], ["O", "6g", 0.022, 0.3234, 0.4068], ["O", "6g", 0.0536, 0.3434, 0.8381], ["N", "2d", "1/3", "2/3", 0.5838]]}}, "values": {"formation_energy_eV_per_atom": -2.931, "energy_above_hull_meV_per_atom": 0, "cohesive_energy_eV_per_atom": 6.3, "band_gap_eV": 5.31, "gap_is_direct": false, "least_direct_gap_eV": 5.51, "density_g_per_cm3": 4.01, "volume_Å3_per_atom": 13.52, "magnetic_order": "none", "dimensions_of_bonding": 3, "is_polar": false, "nearest_neighbours_Å": {"Si–O": 1.59, "Si–N": 1.73, "Sr–O": 2.6, "Ba–O": 2.86}, "neighbours": {"Ba": "9 O (3 at 2.86, 3 at 2.90 and 3 at 3.15 Å) and 1 N at 3.09 Å [1 more N at 3.38 Å]", "Sr": "6 O at 2.60 Å", "Si": "3 O (1 at 1.59, 1 at 1.64 and 1 at 1.65 Å) and 1 N at 1.73 Å [SiO₃N tetrahedron, angles 105 to 116°]", "O1": "2 Si at 1.64 and 1.65 Å (133° apart) and 1 Ba at 3.15 Å", "O2": "1 Si at 1.59 Å, 1 Sr at 2.60 Å and 2 Ba at 2.86 and 2.90 Å", "N": "3 Si at 1.73 Å and 1 Ba at 3.09 Å"}, "shortest_distances_of_other_pairs_Å": {"Si–Si": 2.97, "Sr–Si": 3.6, "Ba–Si": 3.6}, "lowest_mixture_of_other_formulas": [{"formula": "Ba3Si6O12N2", "space_group": "P-3", "share_of_atoms": 0.667, "formation_energy_eV_per_atom": -2.933, "structure_is_from": "the Materials Project"}, {"formula": "SrSiO3", "space_group": "C2/c", "share_of_atoms": 0.217, "formation_energy_eV_per_atom": -3.271, "structure_is_from": "the Materials Project"}, {"formula": "Si2ON2", "space_group": "Cmc2_1", "share_of_atoms": 0.072, "formation_energy_eV_per_atom": -1.831, "structure_is_from": "the Materials Project"}, {"formula": "SiO2", "space_group": "P3_221", "share_of_atoms": 0.043, "formation_energy_eV_per_atom": -3.021, "structure_is_from": "the Materials Project"}], "energy_above_that_mixture_meV_per_atom": -1}, "notes_on_the_results": {"notes": ["Through its 9 O and 1 N, Ba shares edges with 3 Ba, 3 Sr and 3 Si, and corners with 9 Si. Through its 6 O, Sr shares edges with 6 Ba, and corners with 6 Si. Through its 3 O and 1 N, Si shares an edge with 1 Ba, and corners with 3 Ba, 1 Sr and 4 Si (Si–N/O–Si 119 to 133°).", "The formation energy is relative to bcc Ba, fcc Sr (ferromagnetic in r²SCAN, unlike the real metal; the moments lower that metal by about 8 meV per Sr atom), diamond Si, O₂ molecules and N₂ molecules.", "No moments survive from a start with parallel spins.", "The band gap is indirect, from A to Γ. The least direct gap lies at Γ."]}, "run_times": {"relaxation_and_ground_state": ["The learned potential PET-MAD, first guess at the structure, which DFT may not use (23 atoms): 17 s on 4 vCPUs (AMD EPYC).", "r²SCAN single point (23 atoms, 36 k-points, spin-polarised): 17 s on 4 vCPUs (AMD EPYC).", "r²SCAN single point (23 atoms, 150 k-points): 9 s on 16 vCPUs (AMD EPYC).", "r²SCAN relaxation (23 atoms, 36 k-points, 5 steps): 9 s on 16 vCPUs (AMD EPYC).", "r²SCAN single point with band energies (23 atoms, 36 k-points, bands at 48 k-points): 9 s on 16 vCPUs (AMD EPYC).", "r²SCAN single point with band energies, 2 runs (23 atoms, 36 k-points): 10 s (bands at 7 k-points) and 11 s (bands at 13 k-points) on 4 vCPUs (AMD EPYC).", "Together these used 11 vCPU-minutes."]}}